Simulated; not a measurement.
{"formula": "Ba2ZnAs2", "space_group": "Cmc2_1", "property": "phonon spectrum", "method": {"name": "harmonic phonons by finite displacements in r²SCAN+rVV10", "program": "The DFT code for the forces and phonopy 4.13 for the interpolation, with our own scripts for the force constants and sums", "known_error": "In our tests of r²SCAN on insulators without moments, the highest optical frequency at Γ, without any longitudinal shift, was typically 1.3% from the measured one (91 crystals) and the entropy at 298 K 1.2% (62), with nine in ten within about 6 and 4%, but one soft polar mode was 30% too low."}, "notes": ["The force constants are from frozen waves at 6 distinct wavevectors, on a superlattice that is at least 8 Å across.", "The LO–TO splitting is from Born charges and ε∞ found by perturbation theory with r²SCAN.", "The optical frequencies at Γ are without the shift of the longitudinal modes.", "On a superlattice under 10 Å across the displacements may be off by 5% or more, since it has few of the long waves on which they rest.", "The sums over the modes are given whether or not the crystal survives to each temperature, and leave out anharmonicity and thermal expansion.", "An instability between the calculated wavevectors could be missed, as could a weak one to a uniform strain.", "The Debye temperature is that of a Debye spectrum with the same mean frequency, and can lie far from the usual one, which rests on the sound waves.", "The dispersion's lines are in the reciprocal axes of the conventional cell, and run from Γ up to the wave that doubles the primitive cell. A point with * is interpolated, which is least sure for the lowest branches, and can make a real mode imaginary. At ζ = 0 the longitudinal modes have their shift for that direction. On a superlattice under 10 Å across, a low mode with * can be off by half or more, as one was in our test of HfVGe.", "Wavevectors q are in the reciprocal axes of the conventional cell. After ≡ comes the shortest equivalent one."], "caution": "The crystal's structure or ground state is in some doubt; see the notes after the results.", "values": {"has_imaginary_modes": false, "highest_frequency_cm-1": 224, "optical_frequencies_at_gamma_cm-1": [50, 51, 64, 64, 70, 70, 84, 85, 88, 91, 96, 105, 109, 111, 121, 124, 125, 126, 136, 139, 146, 159, 169, 178, 179, 205, 205], "highest_longitudinal_frequency_at_gamma_cm-1": 224, "frequencies_at_zone_boundary_cm-1": {"q = (1, 0, 0) ≡ (0, 1, 0)": [28, 33, 42, 43, 44, 55, 70, 70, 71, 75, 84, 88, 90, 96, 96, 109, 122, 124, 124, 125, 129, 132, 158, 158, 161, 166, 178, 179, 207, 209], "q = (1, 0, 1/2) ≡ (0, 1, 1/2)": [30, 30, 45, 45, 52, 52, 69, 69, 71, 71, 92, 92, 93, 93, 104, 104, 116, 116, 125, 125, 131, 131, 144, 144, 170, 170, 179, 179, 214, 214], "q = (0, 0, 1/2)": [32, 32, 42, 42, 43, 43, 71, 71, 79, 79, 91, 91, 92, 92, 99, 99, 118, 118, 125, 125, 130, 130, 151, 151, 164, 164, 179, 179, 218, 218], "q = (1/2, 1/2, 1/2)": [46, 46, 60, 60, 73, 73, 82, 82, 87, 87, 91, 91, 105, 105, 116, 116, 122, 122, 129, 129, 136, 136, 154, 154, 172, 172, 175, 175, 194, 194], "q = (1/2, 1/2, 0)": [54, 55, 59, 62, 66, 74, 80, 83, 86, 93, 94, 94, 99, 104, 113, 117, 118, 123, 126, 129, 134, 136, 154, 157, 167, 172, 173, 174, 195, 198]}, "dispersion_cm-1": {"(ζ, 0, 0)": {"ζ = 0": [0, 0, 0, 50, 51, 64, 64, 70, 70, 84, 85, 88, 91, 97, 105, 109, 111, 121, 124, 125, 136, 139, 142, 146, 159, 169, 179, 205, 205, 209], "ζ = 1/2*": [52, 56, 60, 62, 66, 72, 81, 83, 86, 93, 93, 95, 99, 104, 114, 117, 117, 121, 127, 129, 134, 136, 154, 157, 167, 172, 172, 174, 195, 198], "ζ = 1": [28, 33, 42, 43, 44, 55, 70, 70, 71, 75, 84, 88, 90, 96, 96, 109, 122, 124, 124, 125, 129, 132, 158, 158, 161, 166, 178, 179, 207, 209]}, "(0, ζ, 0)": {"ζ = 0": [0, 0, 0, 50, 52, 64, 64, 70, 70, 84, 85, 88, 93, 96, 105, 109, 113, 124, 125, 126, 127, 139, 146, 159, 165, 169, 178, 179, 205, 211], "ζ = 1/2*": [17, 23, 27, 41, 57, 58, 68, 70, 71, 82, 83, 87, 94, 96, 98, 109, 119, 124, 124, 126, 127, 136, 151, 160, 163, 168, 178, 179, 206, 210], "ζ = 1": [28, 33, 42, 43, 44, 55, 70, 70, 71, 75, 84, 88, 90, 96, 96, 109, 122, 124, 124, 125, 129, 132, 158, 158, 161, 166, 178, 179, 207, 209]}, "(0, 0, ζ)": {"ζ = 0": [0, 0, 0, 51, 51, 64, 65, 70, 70, 84, 85, 89, 91, 96, 105, 111, 117, 121, 124, 125, 126, 136, 139, 159, 161, 169, 178, 179, 205, 224], "ζ = 1/4*": [19, 23, 27, 46, 47, 58, 64, 70, 71, 83, 88, 93, 95, 96, 101, 103, 117, 121, 124, 125, 127, 134, 143, 158, 161, 167, 178, 179, 210, 222], "ζ = 1/2": [32, 32, 42, 42, 43, 43, 71, 71, 79, 79, 91, 91, 92, 92, 99, 99, 118, 118, 125, 125, 130, 130, 151, 151, 164, 164, 179, 179, 218, 218]}}, "density_of_states": {"bin_width_cm-1": 20, "percent_of_modes": [0, 3, 11, 12, 17, 14, 16, 7, 8, 8, 4, 0]}, "mean_frequency_cm-1": 113, "mean_frequency_by_element_cm-1": {"Ba": 85, "Zn": 129, "As": 132}, "debye_temperature_of_the_mean_frequency_K": 216, "widest_gap_cm-1": 0, "zero_point_energy_meV_per_atom": 21.0, "vibrational_free_energy_meV_per_atom": {"50 K": 20, "100 K": 13, "200 K": -14, "298 K": -53, "600 K": -218, "1000 K": -495}, "vibrational_entropy_J_per_K_mol_atoms": {"50 K": 7.0, "100 K": 18.2, "200 K": 33.4, "298 K": 42.9, "600 K": 60.1, "1000 K": 72.8}, "isochoric_heat_capacity_J_per_K_mol_atoms": {"50 K": 11.9, "100 K": 19.8, "200 K": 23.4, "298 K": 24.2, "600 K": 24.8, "1000 K": 24.9}, "isochoric_specific_heat_at_298_K_J_per_g_K": 0.247, "mean_on_site_force_constant_N_per_m": {"Ba": 67, "Zn": 75, "As": 85}, "rms_displacement_along_one_axis_at_298_K_Å": {"Ba": 0.115, "Zn": 0.12, "As": 0.108}, "rms_displacement_along_one_axis_at_0_K_Å": {"Ba": 0.041, "Zn": 0.05, "As": 0.045}, "rms_displacement_by_axis_at_298_K_Å": {"Ba": {"a": 0.102, "b": 0.117, "c": 0.124}, "Zn": {"a": 0.102, "b": 0.133, "c": 0.124}, "As": {"a": 0.093, "b": 0.117, "c": 0.112}}}, "structure": {"cell": {"a": 4.396, "b": 18.194, "c": 7.888}, "sites": [["Ba", "4a", 0, 0.029, 0], ["Ba", "4a", 0, 0.2094, 0.316], ["Zn", "4a", 0, 0.3837, 0.098], ["As", "4a", 0, 0.1607, 0.7201], ["As", "4a", 0, 0.4258, 0.799]], "relaxed_in": "r²SCAN+rVV10", "starting_structure": "a calculated one from the Alexandria database"}, "ground_state": {"method": "r²SCAN+rVV10", "program": "dft", "energy_above_hull_meV_per_atom": 38, "magnetic_order": "none"}, "notes_on_the_results": {"notes": ["The zone's boundary is listed only where a wave doubles the cell. The softest mode there has 67% of its kinetic energy on Ba, 20% on As and 13% on Zn, and moves the atoms mostly along c. Ba moves furthest.", "The spectrum has no gap wider than 6 cm⁻¹.", "The remaining notes are on the crystal's structure and ground state.", "The crystal lies 38 meV per atom above another structure of this formula, a measured one (COD 4315625) in space group Ibam.", "In r²SCAN+rVV10, a gap as narrow as this crystal's is often half the real one, or less."]}, "run_times": {"this_property": ["r²SCAN+rVV10 single point (10 atoms, 192 k-points): 2.0 min on 4 vCPUs (Intel Xeon).", "r²SCAN+rVV10 single point, 80 runs: from 17 s (10 atoms, 192 k-points) to 2.9 min (20 atoms, 96 k-points) on 16 vCPUs, summing to 1.7 h.", "r²SCAN DFPT permittivity and Born charges with their ground state (10 atoms, 120 k-points, further k-points of its own for the field's response): 2.1 min on 16 vCPUs (Intel Xeon).", "phonopy, phonon spectrum and thermal properties from given force constants (10 atoms): 2 s on 4 vCPUs (AMD EPYC).", "phonopy, phonon density of states from given force constants (10 atoms): 1 s on 4 vCPUs (AMD EPYC).", "phonopy, phonon dispersion from given force constants (10 atoms): 1 s on 4 vCPUs (AMD EPYC).", "Together these used 29 vCPU-hours."]}}